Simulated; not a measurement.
{"step": "cyclo[CCHCHCHCH]* → cyclo[CCCHCHCH]* + H*", "face": "η₂-CuAl(001)", "about": "Part of a network of reactions for the thermal atomic layer deposition of CuAl on itself. The slab was cut from the crystal at rev-vdW-DF2's lattice (a = 12.064, b = 4.085, c = 6.914 Å), and is 11.3 Å thick, with its lowest 70% of atoms held and Al and Cu outermost. That cell is monoclinic, with β = 124.9°. In rev-vdW-DF2 it had the lowest surface energy of 43 endings of 6 low-index faces that aren't polar, each in its smallest cell, at chemical potentials midway between those of the film's equilibria with its two neighbouring solids. In rev-vdW-DF2's tests of this slab with Cl, CO and an adatom, a finer k-mesh than the energies' moved an energy of adsorption by up to 0.02 eV (1.6%), a wider cell (where the site was the same) by 0.01 eV (1.1%), and more held layers by 0.05 eV (3.6%), where the percentages are of those energies' mean size. The film is taken to be this form of the crystal, though it may grow in another, or be amorphous.", "method": "Plane-wave PAW DFT in our DFT code. rev-vdW-DF2 made the structures and vibrations, from starts that learned potentials proposed, and r²SCAN+rVV10, optB88-vdW and RPBE are single points on those structures. optB88-vdW is close kin to rev-vdW-DF2, so their agreement shows little, and RPBE has no dispersion, so it binds large fragments too weakly. A star marks what is adsorbed. Each fragment is alone in its cell on a clean face, where a film that grows is crowded and rough. Energies are electronic, with no zero-point energy unless they say so. The slab is Al60Cu55, with its lowest 80 atoms held, in a cell of 1.23 nm² by 30 Å, with a dipole correction. Its k-mesh is 2×2 shifted for structures and 3×3 shifted for energies, which are extrapolated from a Gaussian smearing of 0.2 eV. Each energy had a search for lower electronic states. rev-vdW-DF2's also tested for a magnet, and the other methods have spin only where it found one. Wavenumbers are with the slab held still, so by the reduced mass the stretch of a bond to one of its atoms is too low, by up to about half where that atom is much the lighter. Reactants and products are each at their lowest found, and apart, from runs that aren't among those timed here. Atoms count as bonded within 1.22 times the sum of their covalent radii plus 0.1 Å, and hollows of different stacking aren't told apart.", "search": "The learned potential PET-MAD began 18 scans and 40 guesses with the bonds half made, and refined the lowest, which it also tried at 24 other places. Another learned potential climbed from 32 copies of the lowest tops. DFT tried 3 of the lowest paths, and a lower one may exist. Moves between sites and conformers are taken to be faster than the step. One calculator jumped between all these structures, which is the likely cause of any warning on its trajectory's energy.", "known_errors": ["Against 15 barriers of small molecules on Ru, Rh, Ir and NiAl, derived from measurements (three are those of functionals that match molecular beams, one of them RPBE), the mean absolute error was 0.41 eV (46% of the mean size) in rev-vdW-DF2, 0.50 (55%) in r²SCAN+rVV10, 0.35 (39%) in optB88-vdW and 0.16 (18%) in RPBE. On average rev-vdW-DF2 put the 7 from the gas 0.56 eV (77%) too low, the 5 splittings on the surface 0.29 eV (31%) too low and the 3 recombinations 0.28 eV (22%) too high. In rev-vdW-DF2, 29 differences between them of over 0.2 eV (0.87 on average) were 58% off, and 86% had the right sign. So rev-vdW-DF2 missed our pass mark (0.2 eV and 25%, with differences under 50% off and 85% right in sign). RPBE met it. Trends between faces are barely tested. No measured case had a halogen, a precursor or a large ligand, or was on Mo or a silicide.", "A random 162 steps were searched again on PET-MAD alone, about three times as hard and from another seed. In rev-vdW-DF2 its top was over 0.1 eV lower (about 14% of a typical barrier) in 24, and that much higher in 11. Only 10 of the lower ones were converged saddles that lead to the products, and those were at most 0.5 eV lower.", "As a test of the program alone, VASP made r²SCAN+rVV10 single points on the same structures for 1099 steps of smaller fragments without spin. Its barriers differed from our DFT code's by a mean 0.004 eV (0.6% of their mean size), and by at most 0.03."], "outcome": "The top is a saddle that was converged on DFT's forces, with a negative curvature along its mode. DFT relaxations from its two sides gave the structures before and after it. Those could stop at 0.05 eV/Å, so either may be a shelf and no true minimum.", "top_above_the_reactants_eV": {"rev-vdW-DF2": 1.75, "r²SCAN+rVV10": 1.67, "optB88-vdW": 1.86, "RPBE": 1.91, "range": "0.24 eV, 13% of their mean size (0.19 eV without RPBE)"}, "reaction_energy_eV": {"rev-vdW-DF2": 0.37, "r²SCAN+rVV10": 0.35, "optB88-vdW": 0.34, "RPBE": 0.5, "range": "0.16 eV, 41% of their mean size (0.03 eV without RPBE)", "signs": "agree"}, "rates": {"about": "By transition-state theory, at kT/h over the highest in free energy of the top and the two sides, with no tunnelling, diffusion or count of equivalent paths. Where two fragments meet, a constant is per site, and is to be multiplied by both coverages. The adsorbate's atoms vibrate harmonically on a rigid slab, with imaginary modes and those under 50 cm⁻¹ raised to that, which understates the entropy of what is loosely bound.", "°C": [200, 300, 400], "forward": {"rev-vdW-DF2_zero_point_change_to_the_top_eV": -0.17, "rev-vdW-DF2_prefactor_over_the_top_at_300_°C_per_s": "6.1e+12", "log10_rate_constant_per_s": {"rev-vdW-DF2": [-4.1, -1.1, 1.0], "r²SCAN+rVV10": [-3.3, -0.4, 1.6], "optB88-vdW": [-5.4, -2.1, 0.1], "RPBE": [-5.8, -2.5, -0.2], "range": [2.5, 2.1, 1.8], "range_without_RPBE": [2.1, 1.7, 1.5]}}, "backward": {"rev-vdW-DF2_zero_point_change_to_the_top_eV": -0.04, "rev-vdW-DF2_prefactor_over_the_top_at_300_°C_per_s": "8.4e+12", "log10_rate_constant_per_s": {"rev-vdW-DF2": [-1.3, 1.2, 3.0], "r²SCAN+rVV10": [-0.7, 1.7, 3.4], "optB88-vdW": [-3.0, -0.2, 1.8], "RPBE": [-1.7, 0.9, 2.7], "range": [2.3, 1.9, 1.6], "range_without_RPBE": [2.3, 1.9, 1.6]}}}, "in_rev-vdW-DF2": {"apart": {"cyclo[CCHCHCHCH]*": "C to 1 Al (×3)", "cyclo[CCCHCHCH]*": "C to 2 Al; C to 1 Al and 1 Cu; C to 1 Al", "H*": "H to 1 Al"}, "along_the_path": {"before": {"eV_against_the_top_on_the_structures_mesh": -1.46, "parting_C8–H9_Å": 1.1, "bonded": "C to 1 Al (×3)"}, "top": {"eV_against_the_top_on_the_structures_mesh": 0.0, "parting_C8–H9_Å": 1.76, "bonded": "C to 1 Al (×3); C to 1 Al and 1 Cu; H to 1 Cu"}, "after": {"eV_against_the_top_on_the_structures_mesh": -0.61, "parting_C8–H9_Å": 3.06, "bonded": "C to 1 Al (×2); C to 1 Al and 1 Cu; H to 1 Al and 1 Cu"}}, "at_the_top": {"bonds_to_the_slab_Å": {"C1–Al(s)": [1.98], "C2–Al(s)": [2.27], "C6–Al(s)": [2.29], "C8–Cu(s)": [2.0], "C8–Al(s)": [2.27], "H9–Cu(s)": [1.55]}, "own_bonds_Å": {"C1–C2": 1.45, "C2–H3": 1.09, "C2–C4": 1.42, "C4–H5": 1.09, "C4–C6": 1.41, "C6–H7": 1.09, "C1–C8": 1.43, "C6–C8": 1.46}, "bader_charge_e": -1.84, "bader_charges_e": {"C1": -0.71, "C2": -0.37, "H3": 0.05, "C4": -0.04, "H5": 0.05, "C6": -0.31, "H7": 0.05, "C8": -0.44, "H9": -0.12}, "work_function_eV": {"clean": 4.09, "with_it": 3.93}, "d_band_centre_of_the_bonded_atoms_when_clean_eV": -3.45, "largest_move_of_a_slab_atom_Å": 0.41, "wavenumbers_cm-1": "1029i 137 146 176 240 265 296 530 565 603 712 750 822 831 838 996 1035 1057 1107 1206 1268 1348 1363 1653 3053 3076 3117", "structure_Å": "C1 0.00 0.00 1.43; C2 1.01 0.75 2.15; H3 0.88 1.77 2.53; C4 1.97 -0.16 2.67; H5 2.80 0.11 3.32; C6 1.63 -1.46 2.26; H7 2.08 -2.38 2.64; C8 0.41 -1.37 1.47; H9 -1.13 -2.21 1.39; Al(s) -1.53 0.20 0.20; Al(s) 1.76 1.49 0.14; Al(s) 2.06 -2.12 0.11; Cu(s) -0.43 -2.47 0.02"}}, "run_times": ["a search for a fragment's poses with the learned potential PET-MAD (124 atoms): 567 s on 16 vCPUs (Intel Xeon).", "a search for a step's saddles with the learned potential PET-MAD (124 atoms): 1,415 s on 16 vCPUs (Intel Xeon).", "rev-vdW-DF2 search for a saddle and its ends in our DFT code, with the learned potential PET-MAD choosing the steps (124 atoms): 2,883 s on 16 vCPUs (Intel Xeon).", "rev-vdW-DF2 relaxation of a slab in our DFT code (115 atoms): 109 s on 16 vCPUs (Intel Xeon).", "rev-vdW-DF2 single point on a slab in our DFT code, with a search for lower electronic states, 3 runs (115 to 124 atoms): 36 to 521 s each on 16 vCPUs (AMD EPYC).", "r²SCAN+rVV10 single point on a slab in our DFT code, with a search for lower electronic states, 2 runs (115 to 124 atoms): 228 to 230 s each on 16 vCPUs (AMD EPYC).", "optB88-vdW single point on a slab in our DFT code, with a search for lower electronic states, 2 runs (115 to 124 atoms): 135 to 304 s each on 16 vCPUs (Intel Xeon).", "RPBE single point on a slab in our DFT code, with a search for lower electronic states, 2 runs (115 to 124 atoms): 61 to 85 s each on 16 vCPUs (AMD EPYC).", "searches for saddles and their ends with a learned potential, and not DFT (124 atoms): 29 s on one shared H100.", "rev-vdW-DF2 force constants of an adsorbate by finite differences in our DFT code, 2 runs (124 atoms): 887 to 1,208 s each on 16 vCPUs (AMD EPYC, Intel Xeon)."]}